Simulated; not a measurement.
{"series": "Al0.75Sc0.25N with n B on cation sites, in a cell of 48 formula units, as a film at +1% strain", "what_changes": "the number n", "about": "These values are gathered from the members' own records, and the series may have further members that aren't given here. A pair of members is compared in the methods that have both. The methods disagree on it if two put it in opposite orders, each by more than any stated margin, and it's otherwise too close to tell if one is within that margin. Signs are counted likewise. A percentage is null where the mean size is within the margin. Agreement between methods doesn't show that they're right.", "quantities": [{"quantity": "the wurtzite phase's gap, in eV", "methods_and_checks": ["DFT, from structures that the learned potential PET-MAD proposed. Each semilocal functional has its own relaxations, and any other method is a single point on those of r²SCAN+rVV10. A film is a bulk cell, strained from its own composition's stress-free wurtzite phase. The gap counts a defect's level. The nearest checks against measurements follow. The HSE06 gap, against AlScN, AlBN, AlYN and ZnMgO films: 12% off on 13 values (mark 10%); the changes are 39% off; 7 of 8 go the right way. This missed our marks."], "members": [{"member": "n = 0 (Al36Sc12N48)", "r²SCAN+rVV10": 3.71, "r²SCAN": 3.75, "PBEsol": 3.2, "LDA": 3.15, "HSE06": 4.59}, {"member": "n = 4 (Al32Sc12B4N48)", "r²SCAN+rVV10": 2.44, "r²SCAN": 2.47, "PBEsol": 2.07, "LDA": 2.03, "HSE06": 3.28}], "agreement": {"margin": 0.03, "all methods": {"on_each_member's_sign": {"agree": 2, "disagree": 0}, "on_each_pair's_order": {"agree": 1, "disagree": 0}}, "r²SCAN against r²SCAN+rVV10": {"on_each_member's_sign": {"agree": 2, "disagree": 0}, "on_each_pair's_order": {"agree": 1, "disagree": 0}, "mean_difference": 0.035, "mean_absolute_difference_as_percent_of_the_mean_size": 1.1, "mean_absolute_difference_in_changes_between_members_as_percent_of_their_mean_size": 0.8}, "PBEsol against r²SCAN+rVV10": {"on_each_member's_sign": {"agree": 2, "disagree": 0}, "on_each_pair's_order": {"agree": 1, "disagree": 0}, "mean_difference": -0.44, "mean_absolute_difference_as_percent_of_the_mean_size": 14.3, "mean_absolute_difference_in_changes_between_members_as_percent_of_their_mean_size": 11.0}, "LDA against r²SCAN+rVV10": {"on_each_member's_sign": {"agree": 2, "disagree": 0}, "on_each_pair's_order": {"agree": 1, "disagree": 0}, "mean_difference": -0.485, "mean_absolute_difference_as_percent_of_the_mean_size": 15.8, "mean_absolute_difference_in_changes_between_members_as_percent_of_their_mean_size": 11.8}, "HSE06 against r²SCAN+rVV10": {"on_each_member's_sign": {"agree": 2, "disagree": 0}, "on_each_pair's_order": {"agree": 1, "disagree": 0}, "mean_difference": 0.86, "mean_absolute_difference_as_percent_of_the_mean_size": 28.0, "mean_absolute_difference_in_changes_between_members_as_percent_of_their_mean_size": 3.1}}}, {"quantity": "the barrier to uniform reversal by the layered hexagonal structure, in meV per formula unit", "methods_and_checks": ["DFT, from structures that the learned potential PET-MAD proposed. Each semilocal functional has its own relaxations, and any other method is a single point on those of r²SCAN+rVV10. A film is a bulk cell, strained from its own composition's stress-free wurtzite phase. A barrier is its top over the starting state, so it leaves out the larger climb from any lower structure on the way. Barriers have no measured values. The nearest checks against measurements follow, for r²SCAN+rVV10. The steepest slope of a uniform reversal's energy against its polarisation, in stress-free cells, against alloy films' coercive fields: 4.0 times as large on 9 values (mark 50%). This missed our marks. In clamped AlScN it's 6 times. Films switch by nuclei and moving walls. That slope's relative changes, against those of coercive fields: the changes are 39% off; 12 of 14 go the right way. This met our marks."], "members": [{"member": "n = 0 (Al36Sc12N48)", "r²SCAN+rVV10": 215.5, "r²SCAN": 225.4, "PBEsol": 175.9, "LDA": 170.3, "HSE06": 214.1}, {"member": "n = 4 (Al32Sc12B4N48)", "r²SCAN+rVV10": 171.3, "r²SCAN": 181.2, "PBEsol": 138.0, "LDA": 132.4, "HSE06": 173.0}], "agreement": {"margin": 2.0, "all methods": {"on_each_member's_sign": {"agree": 2, "disagree": 0}, "on_each_pair's_order": {"agree": 1, "disagree": 0}}, "r²SCAN against r²SCAN+rVV10": {"on_each_member's_sign": {"agree": 2, "disagree": 0}, "on_each_pair's_order": {"agree": 1, "disagree": 0}, "mean_difference": 9.9, "mean_absolute_difference_as_percent_of_the_mean_size": 5.1, "mean_absolute_difference_in_changes_between_members_as_percent_of_their_mean_size": 0.0}, "PBEsol against r²SCAN+rVV10": {"on_each_member's_sign": {"agree": 2, "disagree": 0}, "on_each_pair's_order": {"agree": 1, "disagree": 0}, "mean_difference": -36.5, "mean_absolute_difference_as_percent_of_the_mean_size": 18.8, "mean_absolute_difference_in_changes_between_members_as_percent_of_their_mean_size": 14.3}, "LDA against r²SCAN+rVV10": {"on_each_member's_sign": {"agree": 2, "disagree": 0}, "on_each_pair's_order": {"agree": 1, "disagree": 0}, "mean_difference": -42.0, "mean_absolute_difference_as_percent_of_the_mean_size": 21.7, "mean_absolute_difference_in_changes_between_members_as_percent_of_their_mean_size": 14.3}, "HSE06 against r²SCAN+rVV10": {"on_each_member's_sign": {"agree": 2, "disagree": 0}, "on_each_pair's_order": {"agree": 1, "disagree": 0}, "mean_difference": 0.15, "mean_absolute_difference_as_percent_of_the_mean_size": 0.8, "mean_absolute_difference_in_changes_between_members_as_percent_of_their_mean_size": 7.0}}}, {"quantity": "the barrier on the lowest free path found, in meV per formula unit", "methods_and_checks": ["DFT, from structures that the learned potential PET-MAD proposed. Each semilocal functional has its own relaxations, and any other method is a single point on those of r²SCAN+rVV10. A film is a bulk cell, strained from its own composition's stress-free wurtzite phase. A barrier is its top over the starting state, so it leaves out the larger climb from any lower structure on the way. On a free path the rows of atoms needn't reverse in step, so its barrier depends on the cell's size. The main method is r²SCAN+rVV10. The other methods have only the saddle that is highest in the main one. Barriers have no measured values. The nearest checks against measurements follow, for r²SCAN+rVV10. The steepest slope of a uniform reversal's energy against its polarisation, in stress-free cells, against alloy films' coercive fields: 4.0 times as large on 9 values (mark 50%). This missed our marks. In clamped AlScN it's 6 times. Films switch by nuclei and moving walls. That slope's relative changes, against those of coercive fields: the changes are 39% off; 12 of 14 go the right way. This met our marks."], "members": [{"member": "n = 0 (Al36Sc12N48)", "r²SCAN+rVV10": 71.0, "r²SCAN": 69.3, "PBEsol": 67.4, "LDA": 69.2, "HSE06": 68.6}, {"member": "n = 4 (Al32Sc12B4N48)", "r²SCAN+rVV10": 51.2, "r²SCAN": 52.2, "PBEsol": 42.7, "LDA": 37.4, "HSE06": 49.3}], "agreement": {"margin": 2.0, "all methods": {"on_each_member's_sign": {"agree": 2, "disagree": 0}, "on_each_pair's_order": {"agree": 1, "disagree": 0}}, "r²SCAN against r²SCAN+rVV10": {"on_each_member's_sign": {"agree": 2, "disagree": 0}, "on_each_pair's_order": {"agree": 1, "disagree": 0}, "mean_difference": -0.35, "mean_absolute_difference_as_percent_of_the_mean_size": 2.2, "mean_absolute_difference_in_changes_between_members_as_percent_of_their_mean_size": 13.6}, "PBEsol against r²SCAN+rVV10": {"on_each_member's_sign": {"agree": 2, "disagree": 0}, "on_each_pair's_order": {"agree": 1, "disagree": 0}, "mean_difference": -6.05, "mean_absolute_difference_as_percent_of_the_mean_size": 9.9, "mean_absolute_difference_in_changes_between_members_as_percent_of_their_mean_size": 24.7}, "LDA against r²SCAN+rVV10": {"on_each_member's_sign": {"agree": 2, "disagree": 0}, "on_each_pair's_order": {"agree": 1, "disagree": 0}, "mean_difference": -7.8, "mean_absolute_difference_as_percent_of_the_mean_size": 12.8, "mean_absolute_difference_in_changes_between_members_as_percent_of_their_mean_size": 60.6}, "HSE06 against r²SCAN+rVV10": {"on_each_member's_sign": {"agree": 2, "disagree": 0}, "on_each_pair's_order": {"agree": 1, "disagree": 0}, "mean_difference": -2.15, "mean_absolute_difference_as_percent_of_the_mean_size": 3.5, "mean_absolute_difference_in_changes_between_members_as_percent_of_their_mean_size": 2.5}}}, {"quantity": "the polarisation that reverses by the layered hexagonal structure, in μC/cm²", "methods_and_checks": ["DFT, from structures that the learned potential PET-MAD proposed. Each semilocal functional has its own relaxations, and any other method is a single point on those of r²SCAN+rVV10. A film is a bulk cell, strained from its own composition's stress-free wurtzite phase. The nearest checks against measurements follow, for r²SCAN+rVV10. The polarisation, against the remanent one of AlScN, AlBN, AlYN, AlGdN, GaScN and ZnMgO films: 7% off on 15 values (mark 10%); the changes are 37% off; 6 of 6 go the right way. This met our marks."], "members": [{"member": "n = 0 (Al36Sc12N48)", "r²SCAN+rVV10": 110.6, "r²SCAN": 111.2, "PBEsol": 108.8, "LDA": 109.4}, {"member": "n = 4 (Al32Sc12B4N48)", "r²SCAN+rVV10": 116.1, "r²SCAN": 116.6, "PBEsol": 114.5, "LDA": 115.3}], "agreement": {"margin": 0.3, "all methods": {"on_each_member's_sign": {"agree": 2, "disagree": 0}, "on_each_pair's_order": {"agree": 1, "disagree": 0}}, "r²SCAN against r²SCAN+rVV10": {"on_each_member's_sign": {"agree": 2, "disagree": 0}, "on_each_pair's_order": {"agree": 1, "disagree": 0}, "mean_difference": 0.55, "mean_absolute_difference_as_percent_of_the_mean_size": 0.5, "mean_absolute_difference_in_changes_between_members_as_percent_of_their_mean_size": 1.8}, "PBEsol against r²SCAN+rVV10": {"on_each_member's_sign": {"agree": 2, "disagree": 0}, "on_each_pair's_order": {"agree": 1, "disagree": 0}, "mean_difference": -1.7, "mean_absolute_difference_as_percent_of_the_mean_size": 1.5, "mean_absolute_difference_in_changes_between_members_as_percent_of_their_mean_size": 3.6}, "LDA against r²SCAN+rVV10": {"on_each_member's_sign": {"agree": 2, "disagree": 0}, "on_each_pair's_order": {"agree": 1, "disagree": 0}, "mean_difference": -1.0, "mean_absolute_difference_as_percent_of_the_mean_size": 0.9, "mean_absolute_difference_in_changes_between_members_as_percent_of_their_mean_size": 7.3}}}]}